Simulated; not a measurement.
{"formula": "Sr3CaHf4O12", "space_group": "Pm", "property": "band gap", "method": {"name": "HSE06, without phonons or spin–orbit coupling, but for the values that name the coupling", "program": "dft"}, "notes": ["The change that spin–orbit coupling makes to the gap is from HSE06 made self-consistent with it."], "values": {"band_gap_eV": 5.91, "gap_type": "direct", "valence_top_at": "Γ", "conduction_bottom_at": "Γ", "least_direct_gap_eV": 5.91, "band_gap_with_spin_orbit_eV": 5.81, "least_direct_gap_with_spin_orbit_eV": 5.81}, "structure": {"cell": {"a": 5.718, "b": 8.121, "c": 5.782, "beta": 90.16}, "sites": [["Sr", "1a", 0, 0, 0], ["Sr", "1a", 0.4846, 0, 0.507], ["Sr", "1b", 0.4981, 0.5, 0.4436], ["Ca", "1b", 0.9856, 0.5, 0.9306], ["Hf", "2c", 0.4928, 0.2525, 0.9738], ["Hf", "2c", 0.9938, 0.2519, 0.4712], ["O", "1a", 0.5635, 0, 0.9655], ["O", "1a", 0.9202, 0, 0.4485], ["O", "1b", 0.0655, 0.5, 0.5124], ["O", "1b", 0.3994, 0.5, 0.9856], ["O", "2c", 0.2092, 0.2093, 0.757], ["O", "2c", 0.2846, 0.2158, 0.2631], ["O", "2c", 0.7085, 0.2872, 0.6882], ["O", "2c", 0.7877, 0.3009, 0.1794]], "relaxed_in": "r²SCAN", "starting_structure": "a calculated one from the Materials Project"}, "ground_state": {"method": "r²SCAN", "program": "dft", "energy_above_hull_meV_per_atom": 8, "band_gap_eV": 4.82, "band_gap_with_spin_orbit_eV": 4.73, "magnetic_order": "none"}, "notes_on_the_results": {"on_the_method": {"known_error": "In our tests on crystals other than halides to which it gave 4 to 6 eV, HSE06 missed 14 measured band gaps by 0.4 eV on average, nearly always too narrow, and 28 edges of absorption by as much, either way."}}, "run_times": {"this_property": ["HSE06 single point with band energies (20 atoms, 24 k-points, bands at 5 k-points): 21 s on 16 vCPUs (AMD EPYC).", "HSE06 single point (20 atoms, 16 k-points): 17 s on 16 vCPUs (AMD EPYC).", "HSE06+SOC single point (20 atoms, 16 k-points): 2.8 min on 16 vCPUs (AMD EPYC).", "Together these used 55 vCPU-minutes."]}}